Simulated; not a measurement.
{"formula": "Zn", "space_group": "P6_3/mmc", "property": "the optical frequencies, with the atoms that move in each", "method": {"name": "lattice dynamics at Γ, starting from the crystal as relaxed in revPBE", "program": "our DFT code", "run_in": "revPBE", "as_run": ["Our DFT code calculated the vibrations at Γ by perturbation theory in revPBE, for the relaxed crystal."], "in_general": "The harmonic frequencies at the zone centre of the primitive cell are calculated in the ground state's own method and magnetic order, for a metal or an insulator. They leave out the longitudinal shift, anharmonicity and the rest of the zone, so they can't show that a crystal is stable. Against 15 or more crystals' measurements, r²SCAN's and HSE06's highest frequency was typically 2 or 3% off, more if soft. Our DFT code gives the force constants, or VASP the forces on displaced atoms, from which our own scripts take them. The scripts impose the crystal's symmetry and the acoustic sum rule, and find the modes."}, "notes": ["Our DFT code calculated the vibrations at Γ by perturbation theory in revPBE, for the relaxed crystal."], "values": {"lowest_optical_vibration_at_Γ_in_cm⁻¹": 64, "highest_vibration_at_Γ_without_the_longitudinal_shift_in_cm⁻¹": 132}, "structure": {"cell": {"a": 2.683, "c": 5.019}, "sites": [["Zn", "2c", "1/3", "2/3", 0.25]], "relaxed_in": "revPBE", "starting_structure": "a measured one from the Crystallography Open Database"}, "notes_on_the_results": {"notes": ["Optical vibrations at Γ in cm⁻¹: 64 (×2), 132.", "The root mean square of all the frequencies at Γ, with the three acoustic ones as zero, is 65 cm⁻¹."]}, "run_times": {"this_calculation": ["Our DFT code, revPBE DFPT Γ-point phonons with their ground state (2 atoms, 7,488 k-points): 13 s on 16 vCPUs (AMD EPYC)."]}}